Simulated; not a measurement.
{"series": "on Si(100)-(2×1), with one H on each dimer atom: a precursor of Al binds at Si–H and loses Me as CH₄", "what_changes": "the rest of the precursor", "about": "These values are gathered from the members' own records, and the series may have further members that aren't given here. A pair of members is compared in the methods that have both. The methods disagree on it if two put it in opposite orders, each by more than any stated margin, and it's otherwise too close to tell if one is within that margin. Signs are counted likewise. A percentage is null where the mean size is within the margin. Agreement between methods doesn't show that they're right.", "quantities": [{"quantity": "the barrier from the lowest earlier minimum on the surface to the saddle, in eV", "methods_and_checks": ["Plane-wave PAW DFT on slabs in the DFT code, with no zero-point terms. A learned potential proposed the structures, r²SCAN+rVV10 converged them, and any other method is a single point on those. This sort of step hasn't been checked against measurements. Where 17 of our saddles' energies from the gas were set against experiments, mostly for small molecules on silicon and metals, r²SCAN+rVV10 was off by 0.38 eV on average (70% of their mean size), and too low in 16. On the same structures the error was 0.30 eV (55%) in rev-vdW-DF2, 0.28 eV (51%) in RPBE. RPBE has no dispersion term, so can put a state that dispersion binds, as it does a large adsorbed molecule, far too high. The methods' agreement is therefore also counted without it. A value “on a cluster” is a hybrid's on the slab, corrected to the named method on a cluster that is cut from it, and so isn't independent of that hybrid's."], "members": [{"member": "AlMe₂(OiPr) monomer", "r²SCAN+rVV10": 1.08, "CCSD(T) on a cluster": 1.44, "HSE06-D3(BJ)": 1.13, "rev-vdW-DF2": 1.07, "RPBE": 0.99, "ωB97M-V": 1.48}, {"member": "AlMe₃ monomer", "r²SCAN+rVV10": 0.9, "CCSD(T) on a cluster": 1.21, "HSE06-D3(BJ)": 0.93, "rev-vdW-DF2": 0.9, "RPBE": 0.99, "ωB97M-V": 1.25}], "agreement": {"margin": 0.03, "all methods but CCSD(T) on a cluster and RPBE": {"on_each_member's_sign": {"agree": 2, "disagree": 0}, "on_each_pair's_order": {"agree": 1, "disagree": 0}}, "all methods": {"on_each_member's_sign": {"agree": 2, "disagree": 0}, "on_each_pair's_order": {"agree": 0, "disagree": 0, "too_close_to_tell": 1}}, "HSE06-D3(BJ) against r²SCAN+rVV10": {"on_each_member's_sign": {"agree": 2, "disagree": 0}, "on_each_pair's_order": {"agree": 1, "disagree": 0}, "mean_difference": 0.04, "mean_absolute_difference_as_percent_of_the_mean_size": 4.0, "mean_absolute_difference_in_changes_between_members_as_percent_of_their_mean_size": 11.1}, "rev-vdW-DF2 against r²SCAN+rVV10": {"on_each_member's_sign": {"agree": 2, "disagree": 0}, "on_each_pair's_order": {"agree": 1, "disagree": 0}, "mean_difference": -0.005, "mean_absolute_difference_as_percent_of_the_mean_size": 0.5, "mean_absolute_difference_in_changes_between_members_as_percent_of_their_mean_size": 5.6}, "ωB97M-V against r²SCAN+rVV10": {"on_each_member's_sign": {"agree": 2, "disagree": 0}, "on_each_pair's_order": {"agree": 1, "disagree": 0}, "mean_difference": 0.375, "mean_absolute_difference_as_percent_of_the_mean_size": 37.9, "mean_absolute_difference_in_changes_between_members_as_percent_of_their_mean_size": 27.8}, "CCSD(T) on a cluster against r²SCAN+rVV10": {"on_each_member's_sign": {"agree": 2, "disagree": 0}, "on_each_pair's_order": {"agree": 1, "disagree": 0}, "mean_difference": 0.335, "mean_absolute_difference_as_percent_of_the_mean_size": 33.8, "mean_absolute_difference_in_changes_between_members_as_percent_of_their_mean_size": 27.8}, "RPBE against r²SCAN+rVV10": {"on_each_member's_sign": {"agree": 2, "disagree": 0}, "on_each_pair's_order": {"agree": 0, "disagree": 0, "too_close_to_tell": 1}, "mean_difference": 0.0, "mean_absolute_difference_as_percent_of_the_mean_size": 9.1, "mean_absolute_difference_in_changes_between_members_as_percent_of_their_mean_size": 100.0}}}, {"quantity": "the largest rise on the whole way from the reactants to the products, any desorption included, in eV", "methods_and_checks": ["Plane-wave PAW DFT on slabs in the DFT code, with no zero-point terms. A learned potential proposed the structures, r²SCAN+rVV10 converged them, and any other method is a single point on those. This sort of step hasn't been checked against measurements. Where 17 of our saddles' energies from the gas were set against experiments, mostly for small molecules on silicon and metals, r²SCAN+rVV10 was off by 0.38 eV on average (70% of their mean size), and too low in 16. On the same structures the error was 0.30 eV (55%) in rev-vdW-DF2, 0.28 eV (51%) in RPBE. RPBE has no dispersion term, so can put a state that dispersion binds, as it does a large adsorbed molecule, far too high. The methods' agreement is therefore also counted without it. A value “on a cluster” is a hybrid's on the slab, corrected to the named method on a cluster that is cut from it, and so isn't independent of that hybrid's."], "members": [{"member": "AlMe₂(OiPr) monomer", "r²SCAN+rVV10": 1.08, "CCSD(T) on a cluster": 1.44, "HSE06-D3(BJ)": 1.13, "rev-vdW-DF2": 1.07, "RPBE": 1.43, "ωB97M-V": 1.48}, {"member": "AlMe₃ monomer", "r²SCAN+rVV10": 0.9, "CCSD(T) on a cluster": 1.21, "HSE06-D3(BJ)": 0.93, "rev-vdW-DF2": 0.9, "RPBE": 1.22, "ωB97M-V": 1.25}], "agreement": {"margin": 0.03, "all methods but CCSD(T) on a cluster and RPBE": {"on_each_member's_sign": {"agree": 2, "disagree": 0}, "on_each_pair's_order": {"agree": 1, "disagree": 0}}, "all methods": {"on_each_member's_sign": {"agree": 2, "disagree": 0}, "on_each_pair's_order": {"agree": 1, "disagree": 0}}, "HSE06-D3(BJ) against r²SCAN+rVV10": {"on_each_member's_sign": {"agree": 2, "disagree": 0}, "on_each_pair's_order": {"agree": 1, "disagree": 0}, "mean_difference": 0.04, "mean_absolute_difference_as_percent_of_the_mean_size": 4.0, "mean_absolute_difference_in_changes_between_members_as_percent_of_their_mean_size": 11.1}, "rev-vdW-DF2 against r²SCAN+rVV10": {"on_each_member's_sign": {"agree": 2, "disagree": 0}, "on_each_pair's_order": {"agree": 1, "disagree": 0}, "mean_difference": -0.005, "mean_absolute_difference_as_percent_of_the_mean_size": 0.5, "mean_absolute_difference_in_changes_between_members_as_percent_of_their_mean_size": 5.6}, "ωB97M-V against r²SCAN+rVV10": {"on_each_member's_sign": {"agree": 2, "disagree": 0}, "on_each_pair's_order": {"agree": 1, "disagree": 0}, "mean_difference": 0.375, "mean_absolute_difference_as_percent_of_the_mean_size": 37.9, "mean_absolute_difference_in_changes_between_members_as_percent_of_their_mean_size": 27.8}, "CCSD(T) on a cluster against r²SCAN+rVV10": {"on_each_member's_sign": {"agree": 2, "disagree": 0}, "on_each_pair's_order": {"agree": 1, "disagree": 0}, "mean_difference": 0.335, "mean_absolute_difference_as_percent_of_the_mean_size": 33.8, "mean_absolute_difference_in_changes_between_members_as_percent_of_their_mean_size": 27.8}, "RPBE against r²SCAN+rVV10": {"on_each_member's_sign": {"agree": 2, "disagree": 0}, "on_each_pair's_order": {"agree": 1, "disagree": 0}, "mean_difference": 0.335, "mean_absolute_difference_as_percent_of_the_mean_size": 33.8, "mean_absolute_difference_in_changes_between_members_as_percent_of_their_mean_size": 16.7}}}, {"quantity": "the saddle's energy from the gas, in eV", "methods_and_checks": ["Plane-wave PAW DFT on slabs in the DFT code, with no zero-point terms. A learned potential proposed the structures, r²SCAN+rVV10 converged them, and any other method is a single point on those. This sort of step hasn't been checked against measurements. Where 17 of our saddles' energies from the gas were set against experiments, mostly for small molecules on silicon and metals, r²SCAN+rVV10 was off by 0.38 eV on average (70% of their mean size), and too low in 16. On the same structures the error was 0.30 eV (55%) in rev-vdW-DF2, 0.28 eV (51%) in RPBE. RPBE has no dispersion term, so can put a state that dispersion binds, as it does a large adsorbed molecule, far too high. The methods' agreement is therefore also counted without it. A value “on a cluster” is a hybrid's on the slab, corrected to the named method on a cluster that is cut from it, and so isn't independent of that hybrid's."], "members": [{"member": "AlMe₂(OiPr) monomer", "r²SCAN+rVV10": 0.53, "CCSD(T) on a cluster": 0.83, "HSE06-D3(BJ)": 0.46, "rev-vdW-DF2": 0.57, "RPBE": 1.43, "ωB97M-V": 0.84}, {"member": "AlMe₃ monomer", "r²SCAN+rVV10": 0.41, "CCSD(T) on a cluster": 0.68, "HSE06-D3(BJ)": 0.33, "rev-vdW-DF2": 0.43, "RPBE": 1.22, "ωB97M-V": 0.71}], "agreement": {"margin": 0.03, "all methods but CCSD(T) on a cluster and RPBE": {"on_each_member's_sign": {"agree": 2, "disagree": 0}, "on_each_pair's_order": {"agree": 1, "disagree": 0}}, "all methods": {"on_each_member's_sign": {"agree": 2, "disagree": 0}, "on_each_pair's_order": {"agree": 1, "disagree": 0}}, "HSE06-D3(BJ) against r²SCAN+rVV10": {"on_each_member's_sign": {"agree": 2, "disagree": 0}, "on_each_pair's_order": {"agree": 1, "disagree": 0}, "mean_difference": -0.075, "mean_absolute_difference_as_percent_of_the_mean_size": 16.0, "mean_absolute_difference_in_changes_between_members_as_percent_of_their_mean_size": 8.3}, "rev-vdW-DF2 against r²SCAN+rVV10": {"on_each_member's_sign": {"agree": 2, "disagree": 0}, "on_each_pair's_order": {"agree": 1, "disagree": 0}, "mean_difference": 0.03, "mean_absolute_difference_as_percent_of_the_mean_size": 6.4, "mean_absolute_difference_in_changes_between_members_as_percent_of_their_mean_size": 16.7}, "ωB97M-V against r²SCAN+rVV10": {"on_each_member's_sign": {"agree": 2, "disagree": 0}, "on_each_pair's_order": {"agree": 1, "disagree": 0}, "mean_difference": 0.305, "mean_absolute_difference_as_percent_of_the_mean_size": 64.9, "mean_absolute_difference_in_changes_between_members_as_percent_of_their_mean_size": 8.3}, "CCSD(T) on a cluster against r²SCAN+rVV10": {"on_each_member's_sign": {"agree": 2, "disagree": 0}, "on_each_pair's_order": {"agree": 1, "disagree": 0}, "mean_difference": 0.285, "mean_absolute_difference_as_percent_of_the_mean_size": 60.6, "mean_absolute_difference_in_changes_between_members_as_percent_of_their_mean_size": 25.0}, "RPBE against r²SCAN+rVV10": {"on_each_member's_sign": {"agree": 2, "disagree": 0}, "on_each_pair's_order": {"agree": 1, "disagree": 0}, "mean_difference": 0.855, "mean_absolute_difference_as_percent_of_the_mean_size": 181.9, "mean_absolute_difference_in_changes_between_members_as_percent_of_their_mean_size": 75.0}}}, {"quantity": "the adsorption energy, in eV", "methods_and_checks": ["Plane-wave PAW DFT on slabs in the DFT code, with no zero-point terms. A learned potential proposed the structures, r²SCAN+rVV10 converged them, and any other method is a single point on those. This sort of step hasn't been checked against measurements. Where 17 of our saddles' energies from the gas were set against experiments, mostly for small molecules on silicon and metals, r²SCAN+rVV10 was off by 0.38 eV on average (70% of their mean size), and too low in 16. On the same structures the error was 0.30 eV (55%) in rev-vdW-DF2, 0.28 eV (51%) in RPBE. RPBE has no dispersion term, so can put a state that dispersion binds, as it does a large adsorbed molecule, far too high. The methods' agreement is therefore also counted without it. A value “on a cluster” is a hybrid's on the slab, corrected to the named method on a cluster that is cut from it, and so isn't independent of that hybrid's."], "members": [{"member": "AlMe₂(OiPr) monomer", "r²SCAN+rVV10": -0.55, "CCSD(T) on a cluster": -0.61, "HSE06-D3(BJ)": -0.67, "rev-vdW-DF2": -0.5, "RPBE": 0.44, "ωB97M-V": -0.63}, {"member": "AlMe₃ monomer", "r²SCAN+rVV10": -0.49, "CCSD(T) on a cluster": -0.54, "HSE06-D3(BJ)": -0.61, "rev-vdW-DF2": -0.47, "RPBE": 0.22, "ωB97M-V": -0.54}], "agreement": {"margin": 0.03, "all methods but CCSD(T) on a cluster and RPBE": {"on_each_member's_sign": {"agree": 2, "disagree": 0}, "on_each_pair's_order": {"agree": 0, "disagree": 0, "too_close_to_tell": 1}}, "all methods": {"on_each_member's_sign": {"agree": 0, "disagree": 2}, "on_each_pair's_order": {"agree": 0, "disagree": 1}}, "HSE06-D3(BJ) against r²SCAN+rVV10": {"on_each_member's_sign": {"agree": 2, "disagree": 0}, "on_each_pair's_order": {"agree": 1, "disagree": 0}, "mean_difference": -0.12, "mean_absolute_difference_as_percent_of_the_mean_size": 23.1, "mean_absolute_difference_in_changes_between_members_as_percent_of_their_mean_size": 0.0}, "rev-vdW-DF2 against r²SCAN+rVV10": {"on_each_member's_sign": {"agree": 2, "disagree": 0}, "on_each_pair's_order": {"agree": 0, "disagree": 0, "too_close_to_tell": 1}, "mean_difference": 0.035, "mean_absolute_difference_as_percent_of_the_mean_size": 6.7, "mean_absolute_difference_in_changes_between_members_as_percent_of_their_mean_size": 50.0}, "ωB97M-V against r²SCAN+rVV10": {"on_each_member's_sign": {"agree": 2, "disagree": 0}, "on_each_pair's_order": {"agree": 1, "disagree": 0}, "mean_difference": -0.065, "mean_absolute_difference_as_percent_of_the_mean_size": 12.5, "mean_absolute_difference_in_changes_between_members_as_percent_of_their_mean_size": 50.0}, "CCSD(T) on a cluster against r²SCAN+rVV10": {"on_each_member's_sign": {"agree": 2, "disagree": 0}, "on_each_pair's_order": {"agree": 1, "disagree": 0}, "mean_difference": -0.055, "mean_absolute_difference_as_percent_of_the_mean_size": 10.6, "mean_absolute_difference_in_changes_between_members_as_percent_of_their_mean_size": 16.7}, "RPBE against r²SCAN+rVV10": {"on_each_member's_sign": {"agree": 0, "disagree": 2}, "on_each_pair's_order": {"agree": 0, "disagree": 1}, "mean_difference": 0.85, "mean_absolute_difference_as_percent_of_the_mean_size": 163.5, "mean_absolute_difference_in_changes_between_members_as_percent_of_their_mean_size": 466.7}}}, {"quantity": "the reaction energy, in eV", "methods_and_checks": ["Plane-wave PAW DFT on slabs in the DFT code, with no zero-point terms. A learned potential proposed the structures, r²SCAN+rVV10 converged them, and any other method is a single point on those. This sort of step hasn't been checked against measurements. Where 17 of our saddles' energies from the gas were set against experiments, mostly for small molecules on silicon and metals, r²SCAN+rVV10 was off by 0.38 eV on average (70% of their mean size), and too low in 16. On the same structures the error was 0.30 eV (55%) in rev-vdW-DF2, 0.28 eV (51%) in RPBE. RPBE has no dispersion term, so can put a state that dispersion binds, as it does a large adsorbed molecule, far too high. The methods' agreement is therefore also counted without it. A value “on a cluster” is a hybrid's on the slab, corrected to the named method on a cluster that is cut from it, and so isn't independent of that hybrid's."], "members": [{"member": "AlMe₂(OiPr) monomer", "r²SCAN+rVV10": -0.79, "CCSD(T) on a cluster": -0.85, "HSE06-D3(BJ)": -0.97, "rev-vdW-DF2": -0.82, "RPBE": -0.33, "ωB97M-V": -0.76}, {"member": "AlMe₃ monomer", "r²SCAN+rVV10": -0.7, "CCSD(T) on a cluster": -0.73, "HSE06-D3(BJ)": -0.87, "rev-vdW-DF2": -0.73, "RPBE": -0.44, "ωB97M-V": -0.64}], "agreement": {"margin": 0.03, "all methods but CCSD(T) on a cluster and RPBE": {"on_each_member's_sign": {"agree": 2, "disagree": 0}, "on_each_pair's_order": {"agree": 1, "disagree": 0}}, "all methods": {"on_each_member's_sign": {"agree": 2, "disagree": 0}, "on_each_pair's_order": {"agree": 0, "disagree": 1}}, "HSE06-D3(BJ) against r²SCAN+rVV10": {"on_each_member's_sign": {"agree": 2, "disagree": 0}, "on_each_pair's_order": {"agree": 1, "disagree": 0}, "mean_difference": -0.175, "mean_absolute_difference_as_percent_of_the_mean_size": 23.5, "mean_absolute_difference_in_changes_between_members_as_percent_of_their_mean_size": 11.1}, "rev-vdW-DF2 against r²SCAN+rVV10": {"on_each_member's_sign": {"agree": 2, "disagree": 0}, "on_each_pair's_order": {"agree": 1, "disagree": 0}, "mean_difference": -0.03, "mean_absolute_difference_as_percent_of_the_mean_size": 4.0, "mean_absolute_difference_in_changes_between_members_as_percent_of_their_mean_size": 0.0}, "ωB97M-V against r²SCAN+rVV10": {"on_each_member's_sign": {"agree": 2, "disagree": 0}, "on_each_pair's_order": {"agree": 1, "disagree": 0}, "mean_difference": 0.045, "mean_absolute_difference_as_percent_of_the_mean_size": 6.0, "mean_absolute_difference_in_changes_between_members_as_percent_of_their_mean_size": 33.3}, "CCSD(T) on a cluster against r²SCAN+rVV10": {"on_each_member's_sign": {"agree": 2, "disagree": 0}, "on_each_pair's_order": {"agree": 1, "disagree": 0}, "mean_difference": -0.045, "mean_absolute_difference_as_percent_of_the_mean_size": 6.0, "mean_absolute_difference_in_changes_between_members_as_percent_of_their_mean_size": 33.3}, "RPBE against r²SCAN+rVV10": {"on_each_member's_sign": {"agree": 2, "disagree": 0}, "on_each_pair's_order": {"agree": 0, "disagree": 1}, "mean_difference": 0.36, "mean_absolute_difference_as_percent_of_the_mean_size": 48.3, "mean_absolute_difference_in_changes_between_members_as_percent_of_their_mean_size": 222.2}}}]}